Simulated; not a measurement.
{"formula": "Mg3ZnO4", "space_group": "R-3m", "property": "Seebeck coefficient against doping and temperature", "of": {"carriers": "electrons"}, "method": {"name": "Boltzmann equation at a constant relaxation time, on HSE06's bands with spin–orbit coupling, as our own script fitted them to its levels and r²SCAN's", "program": "The DFT code and BoltzTraP2 26.3.1", "known_error": "In our only tests with gaps over 1 eV in r²SCAN, on three oxides and TiCoSb, whose gaps reach 2.2 eV, it fell short of all 14 measured coefficients, typically by a third. Our checks add no k-points between the lines that a note describes, so a value can occasionally be off by several times what they show, above all where many bands cross near an edge, as in a supercell."}, "notes": ["Each mass is that of one parabolic band with as many electrons and the same conductivity or Seebeck coefficient.", "The values without an axis are for grains of all orientations side by side.", "While one sign of carrier conducts, the coefficient depends on how the relaxation time changes with energy, and not on its length. The second set of values has scattering in proportion to the density of states, which in doped crystals missed measurements by more, nearly always falling short, and sometimes had the wrong sign.", "The highest power factor is sought among the dopings of 10¹⁷ to 10²¹ per cm³ that give the coefficient the carriers' own sign, and leave the Fermi level within 0.5 eV of the gap.", "Doping only moves the Fermi level in the static crystal's bands, which is crude at 10²¹ per cm³. Phonon drag and polarons are left out, and whether the crystal can be so doped or so heated isn't calculated.", "The remaining notes are on the crystal's structure and ground state.", "The gap in r²SCAN is typically 20 to 30% too narrow, by our tests."], "caution": "Some of these results are doubtful; see the notes after them.", "values": {"net_doping_per_cm3": [1e+18, 1e+19, 1e+20, 1e+21], "seebeck_coefficient_microvolt_per_K": {"300 K": [-362, -176, -51, null], "600 K": [-453, -259, -97, null], "900 K": [-506, -310, -134, null]}, "seebeck_coefficient_with_scattering_by_density_of_states_microvolt_per_K": {"300 K": [-317, -137, -29, null], "600 K": [-404, -212, -60, null], "900 K": [-454, -259, -88, null]}, "seebeck_coefficient_by_axis_microvolt_per_K": {"a": {"300 K": [-363, -177, -52, null], "600 K": [-454, -260, -99, null], "900 K": [-510, -314, -139, null]}, "c": {"300 K": [-361, -175, -48, null], "600 K": [-449, -255, -90, null], "900 K": [-498, -302, -121, null]}}, "conductivity_over_relaxation_time_1e18_per_ohm_m_s": {"300 K": [0.077, 0.76, 7.0, null], "600 K": [0.074, 0.73, 6.9, null], "900 K": [0.071, 0.7, 6.6, null]}, "conductivity_over_relaxation_time_by_axis_1e18_per_ohm_m_s": {"a": {"300 K": [0.08, 0.79, 7.4, null], "600 K": [0.078, 0.77, 7.3, null], "900 K": [0.075, 0.75, 7.2, null]}, "c": {"300 K": [0.07, 0.69, 6.1, null], "600 K": [0.066, 0.66, 5.9, null], "900 K": [0.062, 0.61, 5.5, null]}}, "fermi_level_above_the_conduction_band_bottom_eV": {"300 K": [-0.04, 0.03, 0.21, null], "600 K": [-0.14, -0.01, 0.19, null], "900 K": [-0.26, -0.08, 0.17, null]}, "conductivity_mass_in_electron_masses": {"300 K": [0.37, 0.37, 0.4, null], "600 K": [0.38, 0.38, 0.41, null], "900 K": [0.4, 0.4, 0.43, null]}, "seebeck_mass_in_electron_masses": {"300 K": [0.36, 0.36, 0.37, null], "600 K": [0.36, 0.37, 0.37, null], "900 K": [0.37, 0.37, 0.37, null]}, "highest_power_factor_over_relaxation_time_1e10_W_per_m_K2_s": {"300 K": 2.5, "600 K": 6.8, "900 K": 12}, "doping_at_that_power_factor_per_cm3": {"300 K": 2e+19, "600 K": 5e+19, "900 K": 9e+19}, "seebeck_coefficient_at_that_power_factor_microvolt_per_K": {"300 K": -134, "600 K": -136, "900 K": -142}, "gap_of_these_bands_eV": 5.19}, "structure": {"cell": {"a": 2.987, "c": 29.208}, "sites": [["Mg", "3a", 0, 0, 0], ["Mg", "6c", 0, 0, 0.2503], ["Zn", "3b", 0, 0, 0.5], ["O", "6c", 0, 0, 0.1237], ["O", "6c", 0, 0, 0.3748]], "relaxed_in": "r²SCAN", "starting_structure": "a calculated one from the Materials Project"}, "ground_state": {"method": "r²SCAN", "program": "dft", "energy_above_hull_meV_per_atom": 26, "magnetic_order": "none"}, "notes_on_the_results": {"notes": ["The bands are r²SCAN's, corrected by a fit to HSE06's own levels at 50 k-points. Near the edges the fit misses a point that is left out of it by about 2 meV, on average.", "The bands have a gap of 5.19 eV, against a gap of 4.12 eV in r²SCAN with spin–orbit coupling.", "Within 0.3 eV of their bottom, the conduction bands have minima at Γ (one valley).", "The sums count the calculated bands' states within 1.2 eV of the band edges, with BoltzTraP2's limit on the Fermi function's argument (fd._FD_XMAX) set to 60. For the second set, our script finds the mean squared velocity at each energy in bins of 0.005 meV, on up to eight randomly shifted k-meshes.", "BoltzTraP2 interpolated the bands from 448 k-points that symmetry leaves distinct, and misses further points near the edges by about 1 meV. The crystal's lattice planes lie up to 9.7 Å apart, so each k-point near a band edge was put on a line of 12 across the zone, at right angles to those planes. As a check, the sums were repeated with lines of half as many, and with a Fourier series that is smoother from one line to the next, each time with other random shifts. That changes the given tables of Seebeck coefficients and conductivities by 1% or less, with a coefficient's size taken as at least 86 μV/K and at most 500.", "A null Seebeck coefficient at one doping is where the Fermi level would lie over 0.5 eV beyond the gap, which wasn't calculated."]}, "run_times": {"this_property": ["r²SCAN+SOC single point with band energies, 2 runs (8 atoms, 128 k-points): 6 s (bands at 54 k-points) and 8 s (bands at 72 k-points) on 16 vCPUs (AMD EPYC).", "r²SCAN+SOC single point with band energies, 4 runs (8 atoms, 128 k-points): from 9 s (bands at 15 k-points) to 11 s (bands at 19 k-points) on 4 vCPUs (AMD EPYC), summing to 40 s.", "Gaussian-process model of a hybrid's correction to the bands, 3 runs: 1 to 2 s each on 4 vCPUs (Intel Xeon), summing to 5 s.", "HSE06+SOC single point with band energies, 2 runs (8 atoms, 100 k-points, light settings): 45 s (bands at 16 k-points) and 52 s (bands at 20 k-points) on 16 vCPUs (AMD EPYC).", "r²SCAN+SOC single point with band energies, 2 runs (8 atoms, 128 k-points): 11 s (bands at 151 k-points) and 12 s (bands at 150 k-points) on 16 vCPUs (Intel Xeon).", "BoltzTraP2, band interpolation and Boltzmann transport, 3 runs (8 atoms, 10 bands): from 31 s (259 irreducible k-points) to 34 s (448 irreducible k-points) on 4 vCPUs (AMD EPYC), summing to 97 s.", "BoltzTraP2, band interpolation and search for valleys (8 atoms, 10 bands, 153 irreducible k-points): 10 s on 4 vCPUs (AMD EPYC).", "Together these used 46 vCPU-minutes."]}}